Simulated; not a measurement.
{"formula": "Cs2SnTe3O12", "space_group": "R-3m", "property": "Mössbauer parameters", "of": {"nucleus": "119Sn"}, "method": {"name": "r²SCAN", "program": "dft", "known_error": "In our tests its isomer shifts missed 27 measured ones by 0.12 mm/s on average, and its splittings were typically a quarter off, and too large for tin(II)."}, "notes": ["The parameters are for atoms at rest. Velocities are for the γ ray of 23.87 keV. The splitting has the sign of eQVzz, for the excited level's tabulated quadrupole moment Q of −132 mb (Stone, IAEA, INDC(NDS)-0833, 2021).", "The isomer shift is against CaSnO₃ or SnO₂, from the density at the nucleus by a straight line that is fitted to the measured shifts of 27 sites. How well it ranks similar crystals hasn't been tested.", "Spin–orbit coupling is left out, which can move the gradients at and beside Sn and Te. In our tests it moved some heavy elements' by next to nothing, and Bi's in Bi₂Se₃ by over half.", "The remaining notes are on the crystal's structure and ground state.", "The gap of an oxide of Zn, Cd, In or tetravalent Sn in r²SCAN is often half the real one."], "structure": {"cell": {"a": 7.264, "c": 17.749}, "sites": [["Cs", "6c", 0, 0, 0.3751], ["Sn", "3a", 0, 0, 0], ["Te", "9d", 0.5, 0, 0.5], ["O", "18h", 0.1301, 0.8699, 0.1877], ["O", "18h", 0.1363, 0.8637, 0.9369]], "relaxed_in": "r²SCAN", "starting_structure": "a guess, made by putting other elements into another crystal's structure, and relaxing or resizing it with learned potentials"}, "values": {"sites": {"Sn": {"isomer_shift_mm_per_s": -0.08, "quadrupole_splitting_mm_per_s": 0.22, "Vzz_1e21_V_per_m2": -2.67, "asymmetry": 0, "Vzz_axis": "along c"}}}, "ground_state": {"method": "r²SCAN", "program": "dft", "energy_above_hull_meV_per_atom": 0, "magnetic_order": "none"}, "notes_on_the_results": {"notes": ["By Löwdin's projections, Sn's valence shell holds 0.78 s and 1.45 p electrons, of which the p orbital along the axis of Vzz holds 0.50 electrons, and the two across it 0.48 each on average. These counts move charge from anions to cations, so they compare only between sites with like neighbours, and to about 0.03 electron. In our tests an imbalance of under 0.2 electron followed the gradient poorly. In a few test crystals an s electron was worth about +3.6 mm/s of shift, and a p electron −0.4."]}, "run_times": {"this_property": ["r²SCAN single point with electric field gradients (18 atoms, 5×5×5 k-mesh): 15 s on 4 vCPUs (Intel Xeon).", "r²SCAN single point (18 atoms, 5×5×5 k-mesh): 25 s on 4 vCPUs (Intel Xeon).", "Together these used 2.7 vCPU-minutes."]}}